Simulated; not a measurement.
{"formula": "CaRuO3", "space_group": "Pnma", "property": "core-level shift in X-ray photoemission", "of": {"line": "Ru 3d", "reference": "ruthenium, in space group 194"}, "method": {"name": "r²SCAN without spin–orbit coupling, with a core electron lifted to the Fermi level on one atom in a supercell of 40 atoms, and the valence electrons relaxed (ΔSCF). Our own script subtracts the reference crystal's result", "program": "VASP 6.6.1", "known_error": "Our only tests on magnets were ten lines of Fe, Co, Ni, NiO, Co₃Sn₂S₂, CuBi₂O₄ and VN (to which r²SCAN gives moments), of which divalent Cu's lay 1.5 eV below the measured one, and the others from 0.7 below to 0.4 above, while in ionic oxides without moments most lines were about 1 eV too high."}, "notes": ["A positive shift is a higher binding energy than the reference's. The initial-state part is from the level's depth in the ground state, and the screening part is positive where the hole is screened less well than in the reference. Satellites, vibrations and surfaces are left out.", "The level's depth is from the crystal's own cell, and the screening part from two runs of the supercell with the same settings, with the hole and without. There the hole's atom is a species of its own, and the others may have softer PAW files.", "The reference was calculated at its measured structure.", "The remaining notes are on the crystal's structure and ground state.", "Without a U, r²SCAN can turn an insulating oxide or halide with moments into a metal.", "r²SCAN can give a metal moments that are too large, or that the real one lacks, and can choose the wrong order."], "caution": "Some of these results are doubtful; see the notes after them.", "structure": {"cell": {"a": 5.548, "b": 7.655, "c": 5.338}, "sites": [["Ca", "4c", 0.0599, 0.25, 0.4836], ["Ru", "4a", 0, 0, 0], ["O", "4c", 0.4735, 0.25, 0.5963], ["O", "8d", 0.2024, 0.5482, 0.6976]], "relaxed_in": "r²SCAN", "starting_structure": "a measured one from the Crystallography Open Database"}, "values": {"binding_energy_from_the_fermi_level_eV": 280.71, "binding_energy_shift_eV": 0.71, "initial_state_part_eV": 1.26, "screening_part_eV": -0.55, "counted_from": "the Fermi level", "reference_counted_from": "the Fermi level"}, "ground_state": {"method": "r²SCAN", "program": "our DFT code", "energy_above_hull_meV_per_atom": 0, "magnetic_order": "ferromagnetic"}, "notes_on_the_results": {"notes": ["The spins were started in the crystal's ferromagnetic order. The reference, ruthenium, is calculated with no moments allowed, so any shift includes what the moments themselves do. The calculated moment on Ru, if it is real, would split the line into a multiplet. That is left out, since the level is averaged over both spins, so a spectrum's tallest peak may lie elsewhere. The hole changes its atom's valence moment from 1.1 to 0.2 μB. A real line then has satellites, and this is the energy of its best screened part.", "A magnetic oxide or halide that has no gap here may be a false metal, whose orbitals can rearrange throughout the supercell once the hole lowers the symmetry, and so make the hole too cheap. A cell of 20 atoms gives the same cost within 0.1 eV, which shows no sign of such a rearrangement. It doesn't tell whether the real crystal has a gap.", "The remaining notes are on the crystal's structure and ground state.", "The ground state leaves out spin–orbit coupling, which is strong on Ru, and can change or remove the moments, and with them the order and any gap."]}, "run_times": {"this_property": ["VASP, r²SCAN ground state with its core levels, 2 runs: 35 s (2 atoms, 9,216 k-points) and 9.4 min (20 atoms, 392 k-points, spin-polarised) on 16 vCPUs.", "VASP, r²SCAN ΔSCF core-level binding energy from a ground state and a core-hole run, 3 runs: from 7.2 min (36 atoms, 4×4×4 k-mesh) to 25 min (40 atoms, 4×4×4 k-mesh, spin-polarised) on 16 vCPUs, summing to 52 min.", "Together these used 17 vCPU-hours.", "Its runs, timed or not, include those on its reference."]}}